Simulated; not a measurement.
{"formula": "CuO", "space_group": "C2/c", "property": "the optical frequencies, with the atoms that move in each", "method": {"name": "lattice dynamics at Γ, starting from the crystal as relaxed in HSEsol", "program": "our DFT code", "run_in": "HSEsol", "as_run": ["Our DFT code calculated the vibrations at Γ by perturbation theory in HSEsol, for the relaxed crystal, in its magnetic order and averaged over that order's domains. The force constants come from a coarser k-mesh than usual, on which soft polar vibrations come out too soft."], "in_general": "The harmonic frequencies at the zone centre of the primitive cell are calculated in the ground state's own method and magnetic order, for a metal or an insulator. They leave out the longitudinal shift, anharmonicity and the rest of the zone, so they can't show that a crystal is stable. Against 15 or more crystals' measurements, r²SCAN's and HSE06's highest frequency was typically 2 or 3% off, more if soft. Our DFT code gives the force constants, or VASP the forces on displaced atoms, from which our own scripts take them. The scripts impose the crystal's symmetry and the acoustic sum rule, and find the modes."}, "notes": ["Our DFT code calculated the vibrations at Γ by perturbation theory in HSEsol, for the relaxed crystal, in its magnetic order and averaged over that order's domains. The force constants come from a coarser k-mesh than usual, on which soft polar vibrations come out too soft."], "values": {"lowest_optical_vibration_at_Γ_in_cm⁻¹": 176, "highest_vibration_at_Γ_without_the_longitudinal_shift_in_cm⁻¹": 698}, "structure": {"cell": {"a": 4.291, "b": 3.805, "c": 5.104, "beta": 94.28}, "sites": [["Cu", "4c", 0.25, 0.25, 0], ["O", "4e", 0, 0.028, 0.25]], "relaxed_in": "HSEsol", "starting_structure": "a measured one from the Crystallography Open Database"}, "notes_on_the_results": {"notes": ["Optical vibrations at Γ in cm⁻¹, each with the element that has the largest share of its kinetic energy: 176 (95% Cu), 182 (94% Cu), 323 (100% O), 340 (100% Cu), 350 (100% O), 499 (74% O), 520 (75% O), 572 (80% O), 698 (100% O). In a polar crystal these are the transverse frequencies.", "Each element's frequency in cm⁻¹, if one of its atoms moved in every primitive cell, all in step, with the other atoms held, as a root mean square over sites and directions: Cu 250 and O 477. That leaves out the forces between an atom and its own copies, the nearest 2.9 Å away, so an atom that moved alone could be far faster. The root mean square of all the frequencies at Γ, with the three acoustic ones as zero, is 381 cm⁻¹."]}, "run_times": {"this_calculation": ["Our DFT code, HSEsol DFPT Γ-point phonons with their ground state (8 atoms, 54 k-points, spin-polarised): 15 min on 16 vCPUs (AMD EPYC)."]}}